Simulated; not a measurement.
{"formula": "Ba2N", "space_group": "R-3m", "property": "phonon spectrum", "method": {"name": "harmonic phonons by finite displacements in r²SCAN+rVV10", "program": "The DFT code for the forces and phonopy 4.13 for the interpolation, with our own scripts for the force constants and sums", "known_error": "In our tests on crystals that r²SCAN makes metals without moments, the entropy at 298 K was typically 2% from the measured one and at worst 13% too low (13 crystals), the highest optical frequency at Γ, without any longitudinal shift, typically 4% and at worst 14% (14), and the zone's boundary wasn't tested."}, "notes": ["The force constants are from frozen waves at 8 distinct wavevectors, on a superlattice that is at least 15 Å across. The softest waves were calculated again with more k-points.", "The electrons are smeared by 0.15 eV, which weakens any anomaly that comes from the Fermi surface.", "The sums over the modes are given whether or not the crystal survives to each temperature, and leave out anharmonicity, thermal expansion and the electrons' part.", "The k-points can move a metal's low modes far: in our tests a denser mesh raised one by half in one metal, and made a large imaginary one real in another.", "An instability that the Fermi surface causes between the calculated wavevectors could be missed, as could a weak one to a uniform strain.", "The Debye temperature is that of a Debye spectrum with the same mean frequency, and can lie far from the usual one, which rests on the sound waves.", "The dispersion's lines are in the reciprocal axes of the conventional cell, and run from Γ up to the wave that doubles the primitive cell. A point with * is interpolated, which is least sure for the lowest branches, and can make a real mode imaginary.", "Wavevectors q are in the reciprocal axes of the conventional cell."], "caution": "Some of these results are doubtful; see the notes after them.", "values": {"has_imaginary_modes": null, "highest_frequency_cm-1": 349, "optical_frequencies_at_gamma_cm-1": [62, 62, 137, 184, 184, 341], "frequencies_at_zone_boundary_cm-1": {"q = (0, 0, 3/2)": [4, 4, 40, 62, 62, 130, 182, 182, 332], "q = (0, 1/2, 1)": [58, 68, 74, 77, 121, 127, 171, 174, 335], "q = (1/2, 0, 1/2)": [59, 68, 72, 82, 116, 128, 174, 174, 349]}, "dispersion_cm-1": {"(ζ, 0, 0)": {"ζ = 0": [0, 0, 0, 62, 62, 137, 184, 184, 341], "ζ = 3/8*": [52, 53, 70, 84, 115, 122, 171, 210, 328], "ζ = 3/4": [39, 40, 68, 69, 96, 122, 176, 257, 309], "ζ = 9/8*": [21, 33, 39, 65, 74, 128, 183, 220, 318], "ζ = 3/2": [58, 68, 74, 77, 121, 127, 171, 174, 335]}, "(ζ, ζ, 0)": {"ζ = 0": [0, 0, 0, 62, 62, 137, 184, 184, 341], "ζ = 1/6*": [34, 51, 68, 83, 99, 123, 174, 269, 288], "ζ = 1/4": [57, 71, 72, 100, 109, 118, 171, 246, 303], "ζ = 1/3*": [66, 70, 80, 109, 111, 113, 173, 271, 276], "ζ = 1/2": [58, 68, 74, 77, 121, 127, 171, 174, 335]}, "(0, 0, ζ)": {"ζ = 0": [0, 0, 0, 62, 62, 137, 184, 184, 341], "ζ = 3/8*": [2, 2, 15, 62, 62, 136, 183, 183, 340], "ζ = 3/4*": [3, 3, 28, 62, 62, 133, 183, 183, 337], "ζ = 9/8*": [4, 4, 37, 62, 62, 131, 182, 182, 333], "ζ = 3/2": [4, 4, 40, 62, 62, 130, 182, 182, 332]}}, "density_of_states": {"bin_width_cm-1": 20, "percent_of_modes": [1, 5, 10, 22, 9, 11, 9, 0, 11, 2, 2, 3, 3, 2, 2, 5, 4, 1]}, "mean_frequency_cm-1": 133, "mean_frequency_by_element_cm-1": {"Ba": 83, "N": 234}, "debye_temperature_of_the_mean_frequency_K": 255, "widest_gap_cm-1": 25, "branch_groups": [{"branches": 6, "range_cm-1": [0, 137], "kinetic_energy_percent": {"Ba": 98}}, {"branches": 3, "range_cm-1": [162, 349], "kinetic_energy_percent": {"N": 96}}], "zero_point_energy_meV_per_atom": 24.7, "vibrational_free_energy_meV_per_atom": {"50 K": 23, "100 K": 16, "200 K": -11, "298 K": -49, "600 K": -209, "1000 K": -482}, "vibrational_entropy_J_per_K_mol_atoms": {"50 K": 7.8, "100 K": 18.3, "200 K": 32.6, "298 K": 41.9, "600 K": 58.9, "1000 K": 71.6}, "isochoric_heat_capacity_J_per_K_mol_atoms": {"50 K": 11.6, "100 K": 18.3, "200 K": 22.6, "298 K": 23.8, "600 K": 24.6, "1000 K": 24.8}, "isochoric_specific_heat_at_298_K_J_per_g_K": 0.247, "mean_on_site_force_constant_N_per_m": {"Ba": 66, "N": 49}, "rms_displacement_along_one_axis_at_298_K_Å": null, "rms_displacement_along_one_axis_at_0_K_Å": null, "rms_displacement_by_axis_at_298_K_Å": null}, "structure": {"cell": {"a": 3.98, "c": 22.764}, "sites": [["Ba", "6c", 0, 0, 0.2679], ["N", "3a", 0, 0, 0]], "relaxed_in": "r²SCAN+rVV10", "starting_structure": "a measured one from the Crystallography Open Database"}, "ground_state": {"method": "r²SCAN+rVV10", "program": "dft", "energy_above_hull_meV_per_atom": 0, "magnetic_order": "none"}, "notes_on_the_results": {"notes": ["The mode of 4 cm⁻¹ at q = (0, 0, 3/2) is within the calculation's noise of zero, and so might be imaginary.", "The zone's boundary is listed only where a wave doubles the cell. The softest mode there has 95% of its kinetic energy on Ba, and moves the atoms mostly perpendicular to c.", "A mode at Γ or on the zone's boundary is too soft, beside the calculation's noise, to be sure of its frequency or that it's real, so the displacements are unsettled and may be far off, and the sums at 50 to 200 K are less sure than the rest."]}, "run_times": {"this_property": ["r²SCAN+rVV10 single point (3 atoms, 2,048 k-points): 19 s on 4 vCPUs (AMD EPYC).", "r²SCAN+rVV10 single point, 29 runs: from 12 s (3 atoms, 2,048 k-points) to 90 s (12 atoms, 512 k-points) on 16 vCPUs (AMD EPYC), summing to 21 min.", "phonopy, phonon spectrum and thermal properties from given force constants (3 atoms): 2 s on 4 vCPUs (AMD EPYC).", "phonopy, phonon density of states from given force constants (3 atoms): 1 s on 4 vCPUs (AMD EPYC).", "phonopy, phonon dispersion from given force constants (3 atoms): 1 s on 4 vCPUs (AMD EPYC).", "Together these used 5.5 vCPU-hours."]}}